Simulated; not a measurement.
{"formula": "Sr3SiO5", "space_group": "P4/ncc", "property": "quasiparticle band gap", "method": {"name": "G₀W₀ from r²SCAN, without phonons or spin–orbit coupling, but for the values that name the coupling", "program": "dft", "known_error": "In our tests on 25 oxides such as SnO₂, CaO and LaAlO₃, G₀W₀ from r²SCAN missed 12 measured band gaps by 0.4 eV on average, either way, and lay 0.3 above 13 edges of absorption."}, "notes": ["For the gap with spin–orbit coupling, each band edge is moved as the coupling moves it in r²SCAN.", "Excitons absorb light below this gap: by some tens of meV in a covalent semiconductor, by up to several tenths of an eV in an oxide, and by 1 to 4 eV where molecular ions or separate groups, such as NO₂⁻ or VO₄³⁻, hold them.", "The DFT code gives the quasiparticle levels, and our own scripts extrapolate them in plane waves and k-points and interpolate them onto a denser mesh of k-points.", "Coordinates of k are in the reciprocal axes of the conventional cell."], "caution": "Some of these results are doubtful; see the notes after them.", "values": {"band_gap_eV": 6.51, "gap_type": "indirect, but nearly direct", "valence_top_at": "M", "conduction_bottom_at": "Γ", "least_direct_gap_eV": 6.54, "least_direct_gap_at": "Γ", "numerical_error_eV": 0.08, "quasiparticle_weight_at_valence_top": 0.78, "quasiparticle_weight_at_conduction_bottom": 0.86, "gap_between_the_same_states_in_r²SCAN_eV": 4.65, "gap_between_the_same_states_with_bare_exchange_eV": 13.9, "band_gap_with_spin_orbit_eV": 6.51, "least_direct_gap_with_spin_orbit_eV": 6.54}, "structure": {"origin_choice": 2, "cell": {"a": 6.954, "c": 10.789}, "sites": [["Sr", "4c", 0.25, 0.25, 0.0088], ["Sr", "8f", 0.0615, 0.9385, 0.25], ["Si", "4b", 0.75, 0.25, 0], ["O", "4c", 0.25, 0.25, 0.2797], ["O", "16g", 0.0911, 0.6519, 0.4079]], "relaxed_in": "r²SCAN", "starting_structure": "a measured one from the Crystallography Open Database"}, "ground_state": {"method": "r²SCAN", "program": "dft", "energy_above_hull_meV_per_atom": 6, "band_gap_eV": 4.65, "magnetic_order": "none"}, "notes_on_the_results": {"notes": ["Those differ slightly, which adds to the error of any difference between the runs, and can by itself fail a check.", "Other k-points, in another valley or along a flat band, lie so near an edge in energy that whether the gap is direct is too close to tell. Taken at face value, the valence band is about as high at a point near k = (0.3, 0.3, 0) as at M.", "On 8 k-points, with the screening and the empty bands cut off at 100 eV, G₀W₀'s gap is an unconverged 5.98 eV. Extrapolating the mesh, from 4 and 8 points, changes that by 0.00 eV. Extrapolating the basis, by runs with harder PAW files and cutoffs of up to 260 eV on a coarser mesh, and by a remainder that is fitted to higher cutoffs in small cells, changes it by +0.53 eV. The numerical error is about ±0.08 eV, mostly from the basis.", "Spin–orbit coupling changes r²SCAN's gap by under 0.02 eV.", "The remaining notes are on the crystal's structure and ground state.", "Only estimates put some other structures of this formula higher, so one may still be lower. They rest partly on a stored DFT result in the DFT code's r²SCAN+rVV10, shifted by a fit to the scale of the DFT code's r²SCAN, and partly on a structure that a learned potential relaxed, and DFT didn't."]}, "run_times": {"this_property": ["G₀W₀@r²SCAN quasiparticle energies with their ground state, 2 runs (36 atoms, 1,313 bands, 100 eV screening cutoff): 47 s (2 k-points) and 75 s (4 k-points) on 4 vCPUs (AMD EPYC).", "G₀W₀@r²SCAN quasiparticle energies with their ground state (36 atoms, 8 k-points, 1,313 bands, 100 eV screening cutoff): 35 s on 16 vCPUs (AMD EPYC).", "G₀W₀@r²SCAN quasiparticle energies with their ground state, 2 runs (36 atoms, 2 k-points): 3.8 min (1,403 bands, 105 eV screening cutoff) and 11 min (2,639 bands, 165 eV screening cutoff) on 16 vCPUs (AMD EPYC).", "G₀W₀@r²SCAN quasiparticle energies with their ground state (36 atoms, 2 k-points, 5,095 bands, 260 eV screening cutoff): 25 min on 60 vCPUs (Intel Xeon).", "r²SCAN single point with band energies (36 atoms, 36 k-points, bands at 1 k-point): 18 s on 4 vCPUs (AMD EPYC).", "r²SCAN+SOC single point with band energies (36 atoms, 36 k-points, with a search for the band edges over many further k-points): 47 s on 16 vCPUs (AMD EPYC).", "Together these used 30 vCPU-hours."]}}